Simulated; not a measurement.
{"formula": "NiGeTe", "space_group": "P2_1/c", "property": "Bader charges", "method": {"name": "r²SCAN, with Bader's analysis of the density", "program": "our DFT code", "known_error": "In our tests on over 100 crystals, our DFT code's and VASP's mean charges of an element differed by 0.01 e in the median, and by about 0.3 e at most, in perchlorates, where our DFT code's match a calculation with all the electrons."}, "notes": ["A Bader charge is not an oxidation state: in a salt it's usually smaller, and in an alloy it also counts how the atoms share the space.", "Our own script averages the atoms' charges, and gives any maximum of the density on a bond between two like atoms of a non-metal or metalloid to those atoms.", "Electrons between the atoms, as in an electride, count as an atom's unless the density has a maximum there.", "The values leave out spin–orbit coupling."], "structure": {"cell": {"a": 6.277, "b": 6.08, "c": 6.236, "beta": 106.08}, "sites": [["Ni", "4e", 0.2378, 0.0141, 0.2526], ["Ge", "4e", 0.1279, 0.1413, 0.8732], ["Te", "4e", 0.3447, 0.6311, 0.1557]], "relaxed_in": "r²SCAN", "starting_structure": "a calculated one from the Alexandria database"}, "values": {"mean_charges_e": {"Ni": -0.13, "Ge": 0.29, "Te": -0.16}, "mean_basin_volumes_Å3": {"Ni": 13.2, "Ge": 17.8, "Te": 26.1}}, "ground_state": {"method": "r²SCAN", "program": "our DFT code", "energy_above_hull_meV_per_atom": 33, "magnetic_order": "none"}, "notes_on_the_results": {"notes": ["The remaining notes are on the crystal's structure and ground state.", "Another structure of this formula, one built by analogy in space group Pbca, lies 7 meV per atom below the crystal."]}, "run_times": {"this_property": ["Our DFT code, r²SCAN single point with Bader charges (12 atoms, 392 k-points): 22 s on 16 vCPUs (AMD EPYC)."]}}